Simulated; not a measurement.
{"formula": "La4Se3", "space_group": "R-3m", "property": "relaxed structure and formation energy", "method": {"name": "r²SCAN+rVV10", "program": "dft", "known_error": "On layered crystals in our tests, it missed measured formation enthalpies by 0.08 eV per atom and volumes by 1.9% on average. Its competing phases and elements may have used any of our builds. Put on one zero, their energies agreed within 0.13 meV per atom in nine of ten, but about one magnetic run in fifty ended in another state."}, "notes": ["A learned potential took the relaxation's first steps, and DFT finished it. No distortion of lower symmetry was looked for, except any that an order of spins or orbitals brings, so the crystal may be unstable against one.", "The hull is built from a list of measured and predicted phases of these elements, in the same method. Most of those were relaxed by a learned potential and then loosely by DFT, which in a few left the potential's cell as it was.", "The states at the Fermi level are averaged over about 0.1 eV.", "A label such as La1 counts that element's sites, in the structure's order.", "The formation energy is relative to double hcp La and trigonal Se.", "Our list of phases has no other structure of this formula, so none was compared."], "caution": "Some of these results are doubtful; see the notes after them.", "values": {"formation_energy_eV_per_atom": -1.875, "energy_above_hull_meV_per_atom": 74, "cohesive_energy_eV_per_atom": 5.45, "band_gap_eV": 0.0, "states_at_fermi_level_per_eV_per_atom": 0.53, "unenhanced_sommerfeld_coefficient_mJ_per_K2_per_mol_of_atoms": 1.24, "density_g_per_cm3": 6.07, "volume_Å3_per_atom": 30.96, "magnetic_order": "antiferromagnetic", "kind_of_order_is_decided_in_this_method": true, "net_moment_μB_per_formula_unit": 0.0, "dimensions_of_bonding": 2, "is_polar": false, "nearest_neighbours_Å": {"La–Se": 3.01}, "neighbours": {"La1": "3 Se at 3.02 Å [LaSe₃, with angles of 89°]", "La2": "6 Se (3 at 3.01 and 3 at 3.05 Å) [LaSe₆ octahedron]", "Se1": "6 La at 3.05 Å", "Se2": "6 La (3 at 3.01 and 3 at 3.02 Å)"}, "lowest_mixture_of_other_formulas": [{"formula": "LaSe", "space_group": "Fm-3m", "share_of_atoms": 0.857, "formation_energy_eV_per_atom": -2.274, "structure_is_from": "the Materials Project"}, {"formula": "La", "share_of_atoms": 0.143}], "energy_above_that_mixture_meV_per_atom": 74}, "structure": {"cell": {"a": 4.222, "c": 42.108}, "sites": [["La", "6c", 0, 0, 0.1278], ["La", "6c", 0, 0, 0.3769], ["Se", "3a", 0, 0, 0], ["Se", "6c", 0, 0, 0.2479]], "relaxed_in": "r²SCAN+rVV10", "before_relaxation": {"source": "a calculated one from the Alexandria database", "space_group": "R-3m", "cell": {"a": 4.241, "c": 41.999}, "sites": [["La", "6c", 0, 0, 0.1278], ["La", "6c", 0, 0, 0.3775], ["Se", "3a", 0, 0, 0], ["Se", "6c", 0, 0, 0.2476]]}}, "notes_on_the_results": {"notes": ["Through its 3 Se, La1 shares edges with 3 La, and corners with 9 La (La–Se–La 89 to 180°). Through its 6 Se, La2 shares edges with 12 La, and corners with 6 La (La–Se–La 180°).", "The strongest bonds, judged by their lengths, form layers, and the shortest contact between those is La–La at 4.08 Å.", "Only some starts reach its moments, and DFT often gives such a metal moments that the real one lacks, so this one's may not be real."]}, "run_times": {"relaxation_and_ground_state": ["The learned potential PET-MAD, first guess at the structure, which DFT may not use (7 atoms): 13 s on 4 vCPUs (AMD EPYC).", "r²SCAN+rVV10 single point, 8 runs (7 atoms): from 8 s (169 k-points, light settings) to 31 s (169 k-points, spin-polarised, light settings) on 4 vCPUs (AMD EPYC), summing to 2.8 min.", "r²SCAN+rVV10 single point, 5 runs (spin-polarised): from 7 s to 28 s (both of those: 14 atoms, 100 k-points, light settings) on 16 vCPUs (AMD EPYC), summing to 99 s.", "r²SCAN+rVV10 relaxation, 3 runs (7 atoms, 196 k-points, 5 steps): from 6 s to 23 s (spin-polarised) on 16 vCPUs (AMD EPYC), summing to 48 s.", "r²SCAN+rVV10 single point with band energies (7 atoms, 432 k-points, bands at 111 k-points, spin-polarised): 36 s on 16 vCPUs (AMD EPYC).", "Together these used 61 vCPU-minutes."]}}